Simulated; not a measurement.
{"formula": "AgHfF6", "space_group": "Fm-3m", "property": "band gap", "method": {"name": "HSE06, without phonons or spin–orbit coupling, but for the values that name the coupling", "program": "dft", "known_error": "We have no test on such magnets, and in our tests on 44 magnetic insulators of 3d metals HSE06 missed the measured gap by 0.7 eV on average."}, "notes": ["The least direct gap is taken within one spin.", "HSE06's band edges were sought on its k-mesh, at points where the ground state's bands lie at or near their edges, and where its own levels pointed to a narrower gap. So a place that symmetry doesn't fix is usually taken from those bands, and is only rough.", "That is with the moments along c, and is only an estimate, since a magnet's band edges may be other states in the two methods.", "Coordinates of k are in the reciprocal axes of the conventional cell.", "The remaining notes are on the crystal's structure and ground state.", "r²SCAN can choose the wrong magnetic order, or give one to a crystal that really has none."], "caution": "The crystal's structure or ground state is in some doubt; see the notes after the results.", "values": {"band_gap_eV": 2.26, "gap_type": "indirect", "valence_top_at": "L", "conduction_bottom_at": "Γ", "least_direct_gap_eV": 2.49, "least_direct_gap_at": "near k = (0.49, 0.49, 0)", "band_gap_with_spin_orbit_eV": 2.25, "sizes_of_the_largest_moments_within_atomic_spheres_μB": {"Ag": 0.69}}, "structure": {"cell": {"a": 8.409}, "sites": [["Ag", "4a", 0, 0, 0], ["Hf", "4b", 0.5, 0.5, 0.5], ["F", "24e", 0.2621, 0, 0]], "relaxed_in": "r²SCAN", "starting_structure": "a calculated one from the Open Quantum Materials Database"}, "ground_state": {"method": "r²SCAN", "program": "dft", "energy_above_hull_meV_per_atom": 82, "band_gap_eV": 0.31, "band_gap_with_spin_orbit_eV": 0.3, "magnetic_order": "ferromagnetic", "kind_of_order_is_decided_in_this_method": false}, "notes_on_the_results": {"notes": ["Both edges belong to the minority spin.", "The gap with spin–orbit coupling is HSE06's, less the 0.01 eV that the coupling takes from the gap in r²SCAN on this structure.", "The remaining notes are on the crystal's structure and ground state.", "Another structure of this formula, one built by analogy with a form of AgTiF₆, in space group P-1, lies 14 meV per atom below the crystal.", "The magnetic order is undecided, since the lowest states are too close to rank with confidence.", "A distortion to a lower symmetry strains the crystal by up to 2.8% and shifts atoms by up to 0.08 Å, which is averaged out in the structure that is given."]}, "run_times": {"this_property": ["HSE06 single point with band energies (8 atoms, 75 k-points, bands at 6 k-points, spin-polarised): 34 s on 16 vCPUs (AMD EPYC)."]}}